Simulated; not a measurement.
{"fragment": "Ti(cyclo[CCHCHCHCH])(CH3)2Cp", "formula": "TiC12H15", "abbreviations": {"Cp": "cyclopentadienyl, C5H5"}, "face": "Ti₅Si₃(0001)", "about": "Part of a network of reactions for the thermal atomic layer deposition of Ti5Si3 on itself. The slab was cut from the crystal at rev-vdW-DF2's lattice (a = 7.444, c = 5.105 Å), and is 7.7 Å thick, with its lowest 53% of atoms held and Si and Ti outermost. In rev-vdW-DF2 it had the lowest surface energy of 13 endings of 3 low-index faces that aren't polar, each in its smallest cell, at chemical potentials midway between those of the film's equilibria with its two neighbouring solids. It's a magnet in rev-vdW-DF2, with up to 0.3 μB on an atom, and the learned potentials that proposed its structures take no spin. In rev-vdW-DF2's tests of this slab with Cl, CO and an adatom, a finer k-mesh than the energies' moved an energy of adsorption by up to 0.005 eV (0.2%), and more held layers by 0.08 eV (3.8%), where the percentages are of those energies' mean size. The moments lie in the slab's held underside, and the calculated crystal has none. They vary by a few μB a cell with the method and the k-mesh, at little cost in energy. r²SCAN+rVV10 would make the clean slab a stronger magnet, and 10 meV an atom lower than without spin, but that state isn't used.", "method": "Plane-wave PAW DFT. rev-vdW-DF2 made the structures and vibrations, from starts that learned potentials proposed, and r²SCAN+rVV10, optB88-vdW and RPBE are single points on those structures. optB88-vdW is close kin to rev-vdW-DF2, so their agreement shows little, and RPBE has no dispersion, so it binds large fragments too weakly. A star marks what is adsorbed. Each fragment is alone in its cell on a clean face, where a film that grows is crowded and rough. Energies are electronic, with no zero-point energy unless they say so. The slab is Ti54Si36, with its lowest 48 atoms held, in a cell of 1.44 nm² by 27.5 Å, with a dipole correction. Its k-mesh is 2×2 shifted for structures and 2×2 shifted for energies, which are extrapolated from a Gaussian smearing of 0.2 eV. Each energy had a search for lower electronic states. rev-vdW-DF2's also tested for a magnet, and the other methods have spin only where it found one. Free molecules and solids were relaxed in rev-vdW-DF2 too, in cells and meshes of their own, and each method has one cutoff for them and the slab. Atoms count as bonded within 1.22 times the sum of their covalent radii plus 0.1 Å, and hollows of different stacking aren't told apart. Wavenumbers are with the slab held still, so by the reduced mass the stretch of a bond to one of its atoms is too low, by up to about half where that atom is much the lighter.", "search": "The learned potential PET-MAD relaxed 112 starts, which were made by docking it at random sites. It then tried 96 changes to the lowest. Another learned potential relaxed 144 more starts. DFT relaxed 4 of the proposed structures.", "known_errors": ["Against 9 binding energies of H, O and small molecules on Ru, Rh and Ir, derived from measurements, the mean absolute error was 0.33 eV (29% of the mean size) in rev-vdW-DF2, 0.49 (43%) in r²SCAN+rVV10, 0.33 (29%) in optB88-vdW and 0.29 (25%) in RPBE. In rev-vdW-DF2, all of them were too strong. RPBE's error is mostly that of NH₃ and two alkanes, which it binds too weakly or not at all. In rev-vdW-DF2, 7 differences between them of over 0.2 eV (0.61 on average) were 25% off, and 100% had the right sign. So rev-vdW-DF2 missed our pass mark (0.2 eV and 25%, with differences under 50% off and 85% right in sign). Trends between faces are barely tested. No measured case had a halogen, a precursor or a large ligand, or was on Mo or a compound.", "In all 26 whole reactions that were checked against tabulated enthalpies (of metal halides, carbonyls and RuO₄), all four methods put the way from the gaseous precursor to the film too far uphill, by a mean 1.6 to 1.9 eV a molecule (47% to 57% of the mean size). Their spread doesn't show this error, and how it's shared among the steps is unknown.", "A random 75 early fragments were searched again, about three times as hard and from another seed. In rev-vdW-DF2 that found a state over 0.1 eV lower (3% of a mean formation energy) in 6 of them, by at most 0.8 eV. The larger ones among them had had about 50 to 65 starts on PET-MAD, where later ones have 112."], "first_starts_that_became_something_else_on_PET-MAD": {"Ti(cyclo[CCHCHCHCH])(CH3)(Cp)* + CH3*": 21, "Ti([CH]1[CH][CH][C]([CH]2[CH][CH][CH][CH]2)[CH]1)(CH3)2*": 6, "Ti(CH3)2(Cp)* + cyclo[CCHCHCHCH]*": 6, "Ti(MeCp)(CH3)(Cp)*": 3, "others": 16}, "formation_energy_eV": {"reaction": "Ti(solid) + 12 CH4(g) → Ti(cyclo[CCHCHCHCH])(CH3)2(Cp)* + 16.5 H2(g)", "rev-vdW-DF2": 9.42, "r²SCAN+rVV10": 10.72, "optB88-vdW": 9.34, "RPBE": 13.53, "range": "4.19 eV, 39% of their mean size (1.38 eV without RPBE)", "signs": "agree"}, "in_rev-vdW-DF2": {"bonded": "Ti to 1 Si and 1 Ti; C to 1 Ti (×3); H to 1 Ti (×2); C to 1 Si and 1 Ti; C to 2 Ti (×2)", "bonds_to_the_slab_Å": {"Ti1–Si(s)": [2.7], "Ti1–Ti(s)": [3.14], "C6–Ti(s)": [2.31], "H9–Ti(s)": [1.97], "C20–Si(s)": [2.07], "C20–Ti(s)": [2.32], "C21–Ti(s)": [2.31], "C23–Ti(s)": [2.38], "C25–Ti(s)": [2.36, 2.65], "C27–Ti(s)": [2.32, 2.4], "H28–Ti(s)": [2.09]}, "own_bonds_Å": {"Ti1–C2": 2.13, "Ti1–C6": 2.27, "C6–H9": 1.18, "Ti1–C10": 2.38, "Ti1–C12": 2.39, "C10–C12": 1.42, "Ti1–C14": 2.38, "C12–C14": 1.41, "Ti1–C16": 2.38, "C14–C16": 1.42, "Ti1–C18": 2.38, "C10–C18": 1.42, "C16–C18": 1.42, "Ti1–C20": 2.3, "C20–C21": 1.46, "C21–C23": 1.41, "C23–C25": 1.43, "C20–C27": 1.47, "C25–C27": 1.44}, "bader_charge_e": -1.33, "bader_charges_e": {"Ti1": 1.66, "C2": -0.4, "C6": -0.56, "C10": -0.13, "C12": -0.15, "C14": -0.14, "C16": -0.13, "C18": -0.11, "C20": -0.74, "C21": -0.14, "C23": -0.12, "C25": -0.24, "C27": -0.34}, "work_function_eV": {"clean": 4.54, "with_it": 3.9}, "d_band_centre_of_the_bonded_atoms_when_clean_eV": 0.95, "moment_of_the_cell_μB": {"clean": 1.9, "with_it": 2.33}, "largest_move_of_a_slab_atom_Å": 0.28, "wavenumbers_cm-1": "50 67 80 94 117 123 156 180 185 207 219 230 264 274 288 302 317 335 337 362 370 414 455 522 547 567 572 589 594 600 766 767 782 789 799 806 809 817 831 833 865 871 885 898 941 1011 1018 1024 1040 1057 1060 1074 1095 1107 1133 1224 1229 1252 1257 1292 1349 1363 1370 1374 1382 1399 1415 1429 1434 2070 2748 2889 2931 2966 2986 2998 3017 3108 3119 3130 3139 3143 3156 3161", "poses_and_their_eV_above_it_on_the_structures_mesh": [["Ti to 1 Si and 1 Ti; C to 1 Ti (×3); H to 1 Ti (×2); C to 1 Si and 1 Ti; C to 2 Ti (×2)", 0.0], ["Ti to 1 Ti; C to 1 Ti (×3); C to 3 Ti", 0.1], ["C to 1 Ti (×3); H to 1 Ti (×2); C to 3 Ti", 0.16]], "structure_Å": "Ti1 0.00 0.00 2.60; C2 -1.85 0.36 3.60; H3 -2.55 0.56 2.76; H4 -1.83 1.24 4.25; H5 -2.23 -0.49 4.18; C6 0.16 2.21 2.12; H7 -0.56 2.46 2.91; H8 1.14 2.58 2.44; H9 -0.19 2.99 1.31; C10 0.96 -1.51 4.18; H11 0.53 -2.50 4.30; C12 1.99 -1.15 3.26; H13 2.49 -1.80 2.56; C14 2.23 0.24 3.40; H15 2.93 0.82 2.81; C16 1.36 0.74 4.41; H17 1.29 1.77 4.74; C18 0.58 -0.34 4.89; H19 -0.19 -0.29 5.66; C20 -0.74 -2.02 1.80; C21 -2.09 -2.38 2.21; H22 -2.87 -1.67 2.44; C23 -2.22 -3.78 2.30; H24 -3.12 -4.31 2.61; C25 -0.98 -4.38 1.91; H26 -0.71 -5.43 2.10; C27 -0.06 -3.32 1.61; H28 1.04 -3.48 1.74; Ti(s) -0.19 1.61 -0.09; Si(s) -0.28 -0.95 0.09; Ti(s) -1.77 -3.15 0.05; Ti(s) -0.24 -5.75 -0.23; Ti(s) 1.41 -3.09 -0.28"}, "doubts": ["Some of these results are doubtful; see the notes after them."], "notes_on_the_results": {"doubts": ["It has no spin in r²SCAN+rVV10, which would make the slab a stronger magnet. Its energy includes rev-vdW-DF2's change with spin less the clean slab's, of -0.02 eV.", "It had the program's warning on its electronic state: unconfirmed state.", "It has a ring that lies on the slab, and holds its Ti by only one carbon, so it's well on the way to splitting."]}, "run_times": ["a search for a fragment's poses with the learned potential PET-MAD (118 atoms): 2,096 s on 16 vCPUs (AMD EPYC).", "relaxations with a learned potential, and not DFT (118 atoms): 36 s on one shared H100.", "rev-vdW-DF2 relaxation of a slab, 5 runs (90 to 118 atoms): 550 to 1,775 s each on 16 vCPUs (AMD EPYC, Intel Xeon).", "rev-vdW-DF2 single point on a slab, with a search for lower electronic states, 6 runs (90 to 118 atoms): 37 to 2,031 s each on 16 vCPUs (AMD EPYC, Intel Xeon).", "r²SCAN+rVV10 single point on a slab, with a search for lower electronic states, 2 runs (90 to 118 atoms): 142 to 444 s each on 16 vCPUs (AMD EPYC, Intel Xeon).", "optB88-vdW single point on a slab, with a search for lower electronic states, 2 runs (90 to 118 atoms): 834 to 1,935 s each on 16 vCPUs (AMD EPYC, Intel Xeon).", "RPBE single point on a slab, with a search for lower electronic states, 2 runs (90 to 118 atoms): 937 to 1,676 s each on 16 vCPUs (AMD EPYC).", "rev-vdW-DF2 force constants of an adsorbate by finite differences in the DFT code, 5 runs (118 atoms): 1,185 to 2,779 s each on 16 vCPUs (AMD EPYC, Intel Xeon)."]}